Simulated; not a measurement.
{"formula": "Cu3N", "space_group": "Pm-3m", "property": "a calculation that gave no result", "of": "an insulator's quasiparticle gap, as photoemission measures it", "method": {"name": "G₀W₀, starting from the crystal as relaxed in r²SCAN", "program": "dft", "settings": {"start": "PBE"}, "in_general": "One step of many-body perturbation theory corrects a starting functional's band edges for screened exchange and correlation. Excitons, phonons and spin–orbit coupling, which usually lower absorption edges, are left out. Started from r²SCAN it averaged 0.1 eV above 24 simple solids' measured gaps, and started from HSE06 0.3, scattering by 0.2. From r²SCAN, shallow filled d levels left gaps too narrow, by 1.4 eV in CuCl and 0.5 in ZnO, probably partly because our basis is incomplete. The DFT code calculates the quasiparticle levels. Our own scripts extrapolate them in plane waves and k-points, interpolate the corrections onto the crystal's denser bands, and for heavy atoms may estimate spin–orbit coupling from its effect in r²SCAN."}, "notes": ["Its times may leave out other runs that it had begun."], "structure": {"cell": {"a": 3.788}, "sites": [["Cu", "3c", 0, 0.5, 0.5], ["N", "1b", 0.5, 0.5, 0.5]], "relaxed_in": "r²SCAN", "starting_structure": "a measured one from the Crystallography Open Database"}, "notes_on_the_results": {"notes": ["The basis couldn't be extrapolated, since the starting functional has too narrow a gap, or doesn't converge, on the coarser k-meshes to which we limit that step. It counts as no value, but on 256 k-points and with nothing extrapolated, the start's gap was 0.12 eV, and G₀W₀'s was 0.10."]}, "run_times": {"this_calculation": ["G₀W₀@PBE quasiparticle energies with their ground state, 3 runs (4 atoms, 154 bands, 100 eV screening cutoff): from 16 s (4×4×4 k-mesh) to 1.7 min (256 k-points) on 4 vCPUs, summing to 3.1 min.", "PBE ground state for G₀W₀, unfinished (4 atoms, 2×2×2 k-mesh): 1 s on 4 vCPUs (AMD EPYC).", "Together these used 13 vCPU-minutes."]}}